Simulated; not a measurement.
{"formula": "La8NTe3S3", "space_group": "R-3m", "property": "Bader charges", "method": {"name": "r²SCAN+rVV10, with Bader's analysis of the density", "program": "our DFT code", "known_error": "In our tests on over 100 crystals, our DFT code's and VASP's mean charges of an element differed by 0.01 e in the median, and by about 0.3 e at most, in perchlorates, where our DFT code's match a calculation with all the electrons."}, "notes": ["Sites are numbered by element in the order of the structure's list, and are given only where an element's atoms differ by 0.05 e or more.", "A Bader charge is not an oxidation state: in a salt it's usually smaller, and in an alloy it also counts how the atoms share the space.", "Our own script averages the atoms' charges, and gives any maximum of the density on a bond between two like atoms of a non-metal or metalloid to those atoms.", "Electrons between the atoms, as in an electride, count as an atom's unless the density has a maximum there.", "The values leave out spin–orbit coupling."], "caution": "The crystal's structure or ground state is in some doubt; see the notes after the results.", "structure": {"cell": {"a": 8.444, "c": 21.967}, "sites": [["La", "6c", 0, 0, 0.2633], ["La", "18h", 0.1509, 0.8491, 0.0652], ["N", "3a", 0, 0, 0], ["Te", "9d", 0.5, 0, 0.5], ["S", "9e", 0.5, 0, 0]], "relaxed_in": "r²SCAN+rVV10", "starting_structure": "a calculated one from the Alexandria database"}, "values": {"mean_charges_e": {"La": 1.39, "N": -1.91, "Te": -1.42, "S": -1.65}, "charges_of_unlike_sites_e": {"La1": 1.55, "La2": 1.34}, "mean_basin_volumes_Å3": {"La": 26.9, "N": 17.2, "Te": 43.3, "S": 29.9}}, "ground_state": {"method": "r²SCAN+rVV10", "program": "our DFT code", "energy_above_hull_meV_per_atom": 78, "magnetic_order": "ferromagnetic", "kind_of_order_is_decided_in_this_method": false}, "notes_on_the_results": {"notes": ["The remaining notes are on the crystal's structure and ground state.", "The magnetic order is undecided, since a rougher run with opposed spins, which are slight within the atomic spheres, ended near or below parallel spins and wasn't followed up. DFT often gives a metal weak moments that the real one lacks, so this one's may not be real."]}, "run_times": {"this_property": ["Our DFT code, r²SCAN+rVV10 single point with Bader charges (15 atoms, 6×6×6 k-mesh, spin-polarised): 49 s on 16 vCPUs (AMD EPYC)."]}}